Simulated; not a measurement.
{"formula": "Cs2PO3F", "space_group": "Pnma", "property": "dielectric response", "method": {"name": "r²SCAN perturbation theory, at 0 K", "program": "dft", "known_error": "In our tests against measurements, in r²SCAN, electronic permittivities of main-group and closed-shell compounds were typically 4% too high (65 crystals), and static ones under 20 were 4% off (85, mostly measured at room temperature)."}, "notes": ["The indices and the reflectance, at normal incidence, hold well below the gap and above the vibrations, and the polarisability is by Clausius and Mossotti's relation. A single permittivity is a mean over directions, and the single index and the reflectance follow from the mean electronic permittivity. The principal indices are listed lowest first, and the birefringence is their spread.", "Tensors have x along a and y in the plane of a and b, and a Born tensor is that of the atom at its site's listed position, with a row for each direction of the field. An element's sites are numbered in the structure's order.", "The listed frequencies are harmonic, at Γ and transverse, with each degenerate set given once. Stability away from Γ wasn't calculated.", "The remaining notes are on the crystal's structure and ground state.", "The gap in r²SCAN is typically 20 to 30% too narrow, by our tests."], "values": {"static_permittivity": 6.57, "electronic_permittivity": 2.39, "ionic_permittivity": 4.18, "refractive_index": 1.55, "principal_refractive_indices": [1.528, 1.551, 1.556], "birefringence": 0.028, "reflectance_below_the_gap": 0.046, "electronic_polarisability_Å3_per_formula_unit": 11.1, "static_permittivity_tensor": [[6.27, 0, 0], [0, 6.74, 0], [0, 0, 6.69]], "electronic_permittivity_tensor": [[2.33, 0, 0], [0, 2.42, 0], [0, 0, 2.41]], "born_charges_e": [{"site": "Cs1", "mean": 1.37, "tensor": [[1.47, 0, 0], [0, 1.3, 0], [-0.02, 0, 1.35]]}, {"site": "Cs2", "mean": 1.32, "tensor": [[1.22, 0, 0.05], [0, 1.41, 0], [0.06, 0, 1.34]]}, {"site": "P", "mean": 3.03, "tensor": [[2.65, 0, 0.05], [0, 3.26, 0], [0.05, 0, 3.17]]}, {"site": "O1", "mean": -1.55, "tensor": [[-1.18, 0, -0.22], [0, -1.34, 0], [-0.12, 0, -2.13]]}, {"site": "O2", "mean": -1.55, "tensor": [[-1.15, -0.16, 0.04], [-0.09, -1.98, 0.4], [-0.02, 0.39, -1.51]]}, {"site": "F", "mean": -1.08, "tensor": [[-1.86, 0, 0.07], [0, -0.66, 0], [0.07, 0, -0.72]]}], "infrared_active_frequencies_cm-1": [45, 57, 61, 64, 67, 68, 73, 87, 88, 92, 95, 102, 104, 106, 108, 135, 357, 358, 366, 507, 508, 517, 518, 526, 653, 662, 991, 992, 1147, 1152, 1188], "permittivity_that_each_adds": [0.02, 0.02, 0.02, 0.01, 0.07, 0.0, 0.21, 0.02, 0.08, 0.0, 0.38, 0.37, 1.11, 1.03, 0.47, 0.01, 0.0, 0.0, 0.0, 0.02, 0.0, 0.04, 0.04, 0.0, 0.12, 0.0, 0.01, 0.0, 0.06, 0.07, 0.0], "other_optical_frequencies_cm-1": [32, 35, 39, 47, 50, 51, 52, 52, 53, 54, 57, 60, 73, 74, 77, 80, 83, 86, 86, 92, 95, 98, 101, 104, 106, 108, 110, 117, 124, 356, 358, 360, 360, 361, 508, 509, 518, 518, 520, 521, 527, 667, 679, 994, 997, 1146, 1151, 1152, 1153, 1153], "highest_polar_longitudinal_frequency_cm-1": 1200}, "structure": {"cell": {"a": 8.353, "b": 6.374, "c": 11.019}, "sites": [["Cs", "4c", 0.0023, 0.25, 0.213], ["Cs", "4c", 0.3281, 0.25, 0.9167], ["P", "4c", 0.2523, 0.25, 0.5835], ["O", "4c", 0.2021, 0.25, 0.4516], ["O", "8d", 0.2156, 0.0499, 0.6514], ["F", "4c", 0.4498, 0.25, 0.5767]], "relaxed_in": "r²SCAN", "starting_structure": "a measured one from the Crystallography Open Database"}, "ground_state": {"method": "r²SCAN", "program": "dft", "energy_above_hull_meV_per_atom": 0, "magnetic_order": "none"}, "notes_on_the_results": {"notes": ["Of the 4.18 that the ions add to the mean permittivity, 1.11 comes from the vibration at 104 cm⁻¹ (kinetic energy 37% O, 28% Cs, 21% P and 14% F), 1.03 from that at 106 cm⁻¹ (62% O, 20% Cs and 18% P) and 0.47 from that at 108 cm⁻¹ (45% O, 23% P, 20% Cs and 12% F). The lowest vibration that adds 0.1 or more is at 73 cm⁻¹ (39% F, 36% Cs and 23% O), and adds 0.21. The polar vibrations' mean frequency, weighted by what each adds and taken over inverse squares, is 104 cm⁻¹. That leaves out those under 67 cm⁻¹, which together add only 0.07.", "The lowest optical vibration's kinetic energy is 60% Cs, 24% F and 14% O, and the highest one's 55% O and 45% P.", "The structure's symmetry forbids piezoelectricity."]}, "run_times": {"this_property": ["r²SCAN DFPT Γ-point phonons, permittivity and Born charges with their ground state (28 atoms, 18 k-points, further k-points of its own for the field's response): 46 s on 16 vCPUs (AMD EPYC)."]}}